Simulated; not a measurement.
{"material": "amorphous Ta₀.₈Zr₀.₂O₂.₄ on InAs", "family": "amorphous insulators on silicon, germanium and other cubic channels", "design": {"channel": "InAs", "host": "Ta", "guest": "Zr", "share": 0.2, "nitrogen": 0}, "what": "one cell of amorphous Ta₀.₈Zr₀.₂O₂.₄", "formula": "Ta24Zr6O72", "method": "Quenched from the melt with the learned potential PET-MAD, which also gave the vibrations, and relaxed with its cell in r²SCAN (our DFT code). The gap with vibrations is from one snapshot, so its difference from the gap at rest is noisy. A gap is at Γ. It passes over one filled level for every 20 anions, and up to as many empty ones that are spread over fewer than ten atoms. The optical permittivity is from r²SCAN in VASP.", "check_against_measurements": {"summary": "This method failed its check, against internal photoemission from one group on 12 channels and photoemission from seven groups on silicon. Between channels, a change in the insulator's conduction edge over the channel's valence edge was 0.68 eV off (root mean square), where 0.5 was allowed and predicting no change gives 0.70. A change of insulator was 0.69 eV off for electrons, against 0.64, and 0.87 for holes, against 0.92. Without silica, both were about twice as far off as predicting no change. Against internal photoemission, the conduction edges of insulators other than silica lay 0.5 eV too low on silicon, on average, and 0.5 eV too high on germanium. Barriers for holes were 0.7 eV too high on average, and Al₂O₃'s and HfO₂'s on silicon 0.9 to 2.3 eV too high. Nine of the alloy channels weren't compared, SiGe among them. The channel's gap, which the barrier for electrons subtracts, is unchecked, as are the density, the permittivity and the bonds.", "properties": {}}, "caveats": ["By our own rule, a cell is partly crystallised if its cations' strongest Bragg peak is over half a perfect crystal's. Glassy ones have 0.15 to 0.4 of it, and some lie between.", "The hybrid's gaps of these glasses can miss those of real films by about 2 eV either way. Silica's is 9.9 eV against a measured 8.9 (Afanas'ev and Stesmans, 2000)."], "quench_ps": 13.8, "partly_crystallised": false, "density_g_cm3": 6.341, "optical_permittivity_zz": 3.938, "gap_ev": {"r2scan": 4.157, "hse06": 5.232, "dielectric_dependent_pbe0": 6.036, "dielectric_dependent_pbe0_with_vibrations": 5.596}, "cations": {"Ta": {"anions_around": 5.458, "median_bond_angstrom": 1.941}, "Zr": {"anions_around": 6.0, "median_bond_angstrom": 2.104}}, "largest_force_left_ev_angstrom": 0.042, "structure_from_learned_potential": {"lattice_angstrom": [[11.824, 0.0, 0.0], [0.0, 11.824, 0.0], [0.0, 0.0, 11.824]], "sites_fractional": [["O", 0.4692, 0.8137, 0.0553], ["O", 0.2999, 0.6264, 0.9213], ["O", 0.8496, 0.6537, 0.2623], ["O", 0.4537, 0.94, 0.4858], ["Zr", 0.8422, 0.4942, 0.4987], ["O", 0.3654, 0.7199, 0.6944], ["O", 0.7501, 0.4949, 0.6371], ["O", 0.0295, 0.3003, 0.9798], ["O", 0.9795, 0.7242, 0.6164], ["Zr", 0.9787, 0.6969, 0.7867], ["Ta", 0.6501, 0.1541, 0.8199], ["Ta", 0.3288, 0.5874, 0.7758], ["O", 0.2988, 0.7986, 0.4761], ["O", 0.9782, 0.8113, 0.381], ["Ta", 0.0419, 0.083, 0.5024], ["O", 0.4715, 0.5323, 0.8046], ["O", 0.6476, 0.0016, 0.8008], ["Ta", 0.6268, 0.5155, 0.733], ["O", 0.41, 0.8871, 0.2721], ["O", 0.9749, 0.9486, 0.5574], ["O", 0.4932, 0.5903, 0.037], ["O", 0.3474, 0.101, 0.3494], ["O", 0.8122, 0.3517, 0.0276], ["O", 0.2867, 0.3357, 0.3256], ["Ta", 0.6293, 0.9156, 0.4965], ["O", 0.0715, 0.1465, 0.6396], ["Ta", 0.9911, 0.5809, 0.2307], ["Ta", 0.1717, 0.1727, 0.7733], ["O", 0.9774, 0.0751, 0.9511], ["O", 0.7665, 0.3545, 0.4515], ["O", 0.3983, 0.5524, 0.2349], ["O", 0.186, 0.0089, 0.4729], ["O", 0.1496, 0.532, 0.2754], ["O", 0.0503, 0.8125, 0.8879], ["Zr", 0.491, 0.5319, 0.37], ["Ta", 0.5989, 0.7104, 0.0497], ["O", 0.6278, 0.6696, 0.7155], ["Ta", 0.1316, 0.3961, 0.3531], ["Ta", 0.8962, 0.8147, 0.5195], ["Zr", 0.6804, 0.8281, 0.7616], ["O", 0.2997, 0.1887, 0.6911], ["O", 0.6505, 0.5703, 0.347], ["Ta", 0.9036, 0.2132, 0.9977], ["O", 0.7551, 0.8671, 0.3918], ["O", 0.6484, 0.762, 0.1949], ["Zr", 0.1908, 0.3003, 0.0569], ["Ta", 0.4325, 0.7631, 0.5507], ["Ta", 0.4132, 0.2476, 0.3614], ["Ta", 0.1193, 0.4454, 0.659], ["O", 0.406, 0.0301, 0.0898], ["O", 0.4269, 0.238, 0.5226], ["O", 0.2072, 0.9025, 0.263], ["O", 0.5722, 0.7685, 0.4333], ["O", 0.0164, 0.0266, 0.3216], ["O", 0.645, 0.7867, 0.9238], ["O", 0.2796, 0.723, 0.1302], ["O", 0.2272, 0.2258, 0.9113], ["O", 0.152, 0.0215, 0.8256], ["O", 0.0769, 0.2264, 0.3924], ["O", 0.4358, 0.6088, 0.5099], ["O", 0.2373, 0.4637, 0.0644], ["O", 0.0808, 0.3285, 0.2079], ["Ta", 0.3372, 0.5842, 0.0879], ["Ta", 0.3453, 0.8764, 0.1276], ["O", 0.1528, 0.5835, 0.7362], ["Zr", 0.7423, 0.2025, 0.5134], ["O", 0.0562, 0.7208, 0.1929], ["O", 0.5198, 0.1976, 0.2422], ["O", 0.7295, 0.6056, 0.0493], ["O", 0.2218, 0.9232, 0.0275], ["O", 0.6426, 0.0701, 0.4639], ["O", 0.5374, 0.4122, 0.6351], ["O", 0.5522, 0.8565, 0.6364], ["O", 0.3648, 0.2732, 0.0813], ["O", 0.8887, 0.1409, 0.4849], ["O", 0.9242, 0.5592, 0.8691], ["O", 0.9718, 0.4733, 0.3655], ["O", 0.5056, 0.2336, 0.7761], ["O", 0.0997, 0.3251, 0.7544], ["O", 0.703, 0.4717, 0.8649], ["Ta", 0.0842, 0.9497, 0.9561], ["Ta", 0.8217, 0.5005, 0.9772], ["O", 0.5832, 0.1727, 0.9768], ["O", 0.9486, 0.52, 0.097], ["O", 0.1726, 0.4189, 0.5091], ["O", 0.7926, 0.1851, 0.8824], ["Ta", 0.3177, 0.9488, 0.3964], ["O", 0.5153, 0.3722, 0.3778], ["Ta", 0.7181, 0.7144, 0.3328], ["Ta", 0.0392, 0.166, 0.2389], ["O", 0.0071, 0.9275, 0.11], ["Ta", 0.0534, 0.8726, 0.2491], ["O", 0.9026, 0.1736, 0.1566], ["O", 0.7576, 0.8833, 0.5995], ["O", 0.838, 0.7778, 0.7886], ["O", 0.1538, 0.139, 0.1401], ["Ta", 0.4752, 0.1676, 0.0924], ["O", 0.9748, 0.4729, 0.6079], ["O", 0.7041, 0.2043, 0.6754], ["O", 0.3061, 0.4283, 0.6999], ["Ta", 0.4211, 0.3076, 0.6667], ["O", 0.8092, 0.669, 0.4762]]}, "structure_after_r2scan": {"lattice_angstrom": [[11.53, 0.117, -0.116], [0.117, 11.728, -0.042], [-0.116, -0.042, 11.703]], "sites_fractional": [["O", 0.4517, 0.7493, 0.0631], ["O", 0.3143, 0.5993, 0.937], ["O", 0.8395, 0.6182, 0.296], ["O", 0.4618, 0.9999, 0.4593], ["Zr", 0.8362, 0.5093, 0.4598], ["O", 0.3772, 0.7083, 0.7099], ["O", 0.7348, 0.4346, 0.5924], ["O", 0.0362, 0.2718, 0.9583], ["O", 0.032, 0.7573, 0.6168], ["Zr", 0.0057, 0.72, 0.7815], ["Ta", 0.6481, 0.1516, 0.8075], ["Ta", 0.3363, 0.5744, 0.7858], ["O", 0.3243, 0.8292, 0.4991], ["O", 0.9506, 0.8261, 0.3948], ["Ta", 0.0229, 0.1091, 0.5136], ["O", 0.4892, 0.5132, 0.7945], ["O", 0.6581, 0.9937, 0.7944], ["Ta", 0.6281, 0.5074, 0.6989], ["O", 0.3995, 0.8878, 0.2765], ["O", 0.9575, 0.9725, 0.561], ["O", 0.53, 0.5487, 0.0325], ["O", 0.3327, 0.1152, 0.3356], ["O", 0.8135, 0.3691, 0.0043], ["O", 0.3218, 0.3821, 0.3698], ["Ta", 0.6241, 0.9321, 0.4808], ["O", 0.0583, 0.1566, 0.6595], ["Ta", 0.9946, 0.5731, 0.2349], ["Ta", 0.1476, 0.2144, 0.795], ["O", 0.9304, 0.0637, 0.9644], ["O", 0.7882, 0.3676, 0.3908], ["O", 0.4464, 0.5374, 0.2447], ["O", 0.1784, 0.0273, 0.4833], ["O", 0.1558, 0.5323, 0.2747], ["O", 0.0434, 0.8482, 0.8866], ["Zr", 0.4801, 0.4697, 0.3963], ["Ta", 0.6052, 0.6861, 0.0352], ["O", 0.6134, 0.6592, 0.6589], ["Ta", 0.1602, 0.395, 0.3606], ["Ta", 0.8994, 0.8223, 0.5504], ["Zr", 0.6717, 0.8282, 0.7439], ["O", 0.2749, 0.2044, 0.7022], ["O", 0.6404, 0.5628, 0.3935], ["Ta", 0.8924, 0.22, 0.9939], ["O", 0.7156, 0.8782, 0.3609], ["O", 0.6447, 0.7269, 0.1923], ["Zr", 0.2115, 0.29, 0.0569], ["Ta", 0.4423, 0.7401, 0.5621], ["Ta", 0.4835, 0.1583, 0.3919], ["Ta", 0.0976, 0.4744, 0.6597], ["O", 0.4362, 0.9666, 0.0645], ["O", 0.4235, 0.2141, 0.5391], ["O", 0.1907, 0.8957, 0.2857], ["O", 0.5603, 0.7723, 0.4397], ["O", 0.0013, 0.0418, 0.3295], ["O", 0.6245, 0.763, 0.8947], ["O", 0.2756, 0.6946, 0.1587], ["O", 0.242, 0.3056, 0.8949], ["O", 0.146, 0.0771, 0.8825], ["O", 0.0845, 0.2349, 0.3955], ["O", 0.4171, 0.5975, 0.4963], ["O", 0.2852, 0.4393, 0.0949], ["O", 0.1131, 0.3209, 0.2092], ["Ta", 0.3705, 0.5717, 0.1036], ["Ta", 0.3371, 0.8455, 0.1376], ["O", 0.1586, 0.6055, 0.7427], ["Zr", 0.7228, 0.262, 0.5007], ["O", 0.0342, 0.7243, 0.212], ["O", 0.5448, 0.13, 0.2366], ["O", 0.7656, 0.629, 0.0294], ["O", 0.2108, 0.9099, 0.0523], ["O", 0.6409, 0.0992, 0.4505], ["O", 0.5134, 0.4124, 0.6024], ["O", 0.5394, 0.8693, 0.626], ["O", 0.3591, 0.2031, 0.0816], ["O", 0.8763, 0.1818, 0.4969], ["O", 0.9583, 0.578, 0.8604], ["O", 0.9869, 0.4703, 0.3697], ["O", 0.5001, 0.2444, 0.7863], ["O", 0.0594, 0.3553, 0.7506], ["O", 0.732, 0.5033, 0.826], ["Ta", 0.0705, 0.9724, 0.9842], ["Ta", 0.8464, 0.5155, 0.9556], ["O", 0.5921, 0.1461, 0.9738], ["O", 0.9639, 0.5157, 0.0912], ["O", 0.1569, 0.4225, 0.5223], ["O", 0.7891, 0.204, 0.8635], ["Ta", 0.3003, 0.9648, 0.4012], ["O", 0.5604, 0.306, 0.3952], ["Ta", 0.6959, 0.7063, 0.3452], ["Ta", 0.033, 0.175, 0.2395], ["O", 0.984, 0.9276, 0.1233], ["Ta", 0.0309, 0.8785, 0.2675], ["O", 0.8932, 0.2051, 0.1602], ["O", 0.7464, 0.9089, 0.5884], ["O", 0.8443, 0.7768, 0.7291], ["O", 0.1245, 0.1198, 0.1231], ["Ta", 0.4888, 0.1108, 0.087], ["O", 0.9577, 0.526, 0.6016], ["O", 0.6799, 0.2038, 0.662], ["O", 0.2941, 0.434, 0.7025], ["Ta", 0.4064, 0.3026, 0.67], ["O", 0.7995, 0.6966, 0.493]]}, "run_times": ["r²SCAN and HSE06 on the channel's crystal in our DFT code (8 atoms): 52 s on 16 vCPUs (AMD EPYC).", "melt, quench and vibrations of the glass with PET-MAD, 6 runs (102 atoms): 1,715 to 2,335 s each on 4 vCPUs (AMD EPYC).", "r²SCAN relaxation of the glass in our DFT code, 6 runs (102 atoms): 155 to 706 s each on 16 vCPUs (AMD EPYC, Intel Xeon).", "levels of the glass in our DFT code, once with HSE06 and twice with dielectric-dependent PBE0, 6 runs (102 atoms): 249 to 494 s each on 16 vCPUs (AMD EPYC, Intel Xeon).", "melt and quench of the insulator on the channel with PET-MAD, 10 runs (253 atoms): 790 to 1,786 s each on 16 vCPUs (AMD EPYC, Intel Xeon).", "r²SCAN relaxation of the stack in our DFT code, 10 runs (253 atoms): 319 to 765 s each on 16 vCPUs (AMD EPYC, Intel Xeon)."]}